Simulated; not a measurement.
{"formula": "GdPtAl", "space_group": "Pnma", "property": "magnetic moments under pressure", "method": {"name": "r²SCAN, from cells of slightly less and more volume with the shape and atoms relaxed, at 0 K", "program": "dft", "known_error": "In our tests of r²SCAN on three strongly magnetic metals, the net moment's fall with pressure was within 12% of the measured one in two of them, but three times too small in YFe₂, and in 29 crystals whose d ln m/d ln V was 1 or more, another meta-GGA found no magnetic order in half, and typically differed by a factor of two in the rest."}, "notes": ["The values leave out spin–orbit coupling.", "The remaining notes are on the crystal's structure and ground state.", "r²SCAN can choose the wrong magnetic order in a metal."], "caution": "The crystal's structure or ground state is in some doubt; see the notes after the results.", "values": {"log_moment_slope_with_log_volume": 0.06, "hydrostatic_bulk_modulus_GPa": 117}, "structure": {"cell": {"a": 7.013, "b": 4.424, "c": 7.725}, "sites": [["Gd", "4c", 0.0294, 0.25, 0.1812], ["Pt", "4c", 0.2775, 0.25, 0.8851], ["Al", "4c", 0.1439, 0.25, 0.5654]], "relaxed_in": "r²SCAN", "starting_structure": "a calculated one from the Open Quantum Materials Database"}, "ground_state": {"method": "r²SCAN", "program": "dft", "energy_above_hull_meV_per_atom": 0, "magnetic_order": "antiferromagnetic"}, "notes_on_the_results": {"notes": ["With 2% less and more volume (steps of 0.02 in ln V), and the shape and atoms relaxed, in the same magnetic order, the pressure changes by +2.44 and −2.23 GPa, which is a bulk modulus of 117 GPa. Each 1% of volume changes a by 0.37%, b by 0.29% and c by 0.33%.", "The integral of the spin density's size, which is 2.50 μB per atom, changes by −0.12% when squeezed and by +0.12% when stretched, so d ln m/d ln V is 0.06.", "The remaining notes are on the crystal's structure and ground state.", "Learned potentials relaxed some other structures of this formula and put them higher, and DFT didn't calculate them, so one may still be lower."]}, "run_times": {"this_property": ["r²SCAN relaxation in a fixed cell, 9 runs (24 atoms, 200 k-points, spin-polarised): from 76 s (2 steps) to 2.0 min (4 steps) on 16 vCPUs (AMD EPYC), summing to 15 min."]}}